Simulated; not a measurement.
{"formula": "Bi2MgRhO6", "space_group": "P2_1/c", "property": "plasma frequency and Fermi velocity", "method": {"name": "r²SCAN", "program": "The DFT code and BoltzTraP2 26.3.1", "known_error": "In our tests on 28 metals, its plasma frequencies missed the measured ones by 13% in the median and were mostly too high, most of all in the magnets Fe and FeSn, at 1.7 and 2.6 times the measured."}, "notes": ["BoltzTraP2 interpolated the bands from 1743 irreducible k-points. The sums over the Fermi surface are at 300 K, without spin–orbit coupling. The plasma frequency is Drude's, unscreened. All electrons are taken to have one mean free path λ, which isn't calculated. Correlations that make electrons heavier are left out.", "These are the figures of the magnetic order that is given, and can change much with that order.", "The remaining notes are on the crystal's structure and ground state.", "Without a U, r²SCAN can turn an insulating oxide or halide with moments into a metal.", "The magnetic orders were compared without spin–orbit coupling, which is strong on Rh, and can change which is lowest.", "r²SCAN can give a metal moments that are too large, or that the real one lacks, and can choose the wrong order."], "caution": "Some of these results are doubtful; see the notes after them.", "values": {"plasma_frequency_eV": 1.33, "rms_fermi_velocity_1e5_m_per_s": 2.0, "resistivity_times_mean_free_path_1e-16_ohm_m2": 58.4, "lowest_plasma_frequency_eV": 1.0, "highest_plasma_frequency_eV": 1.59, "resistivity_times_mean_free_path_along_best_axis_1e-16_ohm_m2": 41.5, "resistivity_times_mean_free_path_along_worst_axis_1e-16_ohm_m2": 95.9, "spin_polarisation_of_current_percent": -99}, "structure": {"cell": {"a": 5.443, "b": 5.738, "c": 9.454, "beta": 124.16}, "sites": [["Bi", "4e", 0.2392, 0.0623, 0.7329], ["Mg", "2a", 0, 0, 0], ["Rh", "2d", 0.5, 0, 0.5], ["O", "4e", 0.1548, 0.0378, 0.2555], ["O", "4e", 0.2117, 0.6815, 0.0295], ["O", "4e", 0.3609, 0.2177, 0.059]], "relaxed_in": "r²SCAN", "starting_structure": "a calculated one from the Alexandria database"}, "ground_state": {"method": "r²SCAN", "program": "dft", "energy_above_hull_meV_per_atom": 40, "magnetic_order": "ferromagnetic"}, "notes_on_the_results": {"notes": ["The plasma frequency is 1.59 eV at 11° from c, 1.33 along b and 1.00 at 11° from the normal to the bc plane, with a root mean square of 1.33.", "The resistivity times λ is 41.5 × 10⁻¹⁶ Ω m² at 10° from c, 59.3 along b and 95.9 at 10° from the normal to the bc plane, with a harmonic mean of 58.4.", "The mean plasma frequency is 0.09 eV for the majority spin and 1.33 eV for the minority spin, which add in squares. In these sums the two spins have 0.01 and 0.20 states per eV and atom, with root-mean-square velocities of 0.80 and 2.03 × 10⁵ m/s. With one relaxation time, the current's spin polarisation is 99%, in favour of the minority spin.", "In this method it has few carriers, whose number rests on a slight overlap of the bands, so these figures are only rough."]}, "run_times": {"this_property": ["r²SCAN single point with band energies, 10 runs (20 atoms, 480 k-points, spin-polarised): from 52 s (bands at 248 k-points) to 2.5 min (bands at 320 k-points) on 16 vCPUs (AMD EPYC), summing to 14 min.", "BoltzTraP2, band interpolation and Boltzmann transport, 4 runs (20 atoms, 10 bands): from 4 s (90 irreducible k-points) to 15 s (1,743 irreducible k-points) on 4 vCPUs, summing to 27 s.", "Together these used 3.7 vCPU-hours."]}}